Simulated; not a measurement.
{"formula": "La2Ag4Ga3Al", "space_group": "P-4m2", "property": "Bader charges", "method": {"name": "r²SCAN, with Bader's analysis of the density", "program": "our DFT code", "known_error": "In our tests on over 100 crystals, our DFT code's and VASP's mean charges of an element differed by 0.01 e in the median, and by about 0.3 e at most, in perchlorates, where our DFT code's match a calculation with all the electrons."}, "notes": ["Sites are numbered by element in the order of the structure's list, and are given only where an element's atoms differ by 0.05 e or more.", "A Bader charge is not an oxidation state: in a salt it's usually smaller, and in an alloy it also counts how the atoms share the space.", "Our own script averages the atoms' charges, and gives any maximum of the density on a bond between two like atoms of a non-metal or metalloid to those atoms.", "Electrons between the atoms, as in an electride, count as an atom's unless the density has a maximum there."], "values": {"mean_charges_e": {"La": 1.56, "Ag": -0.92, "Ga": -0.14, "Al": 1.0}, "charges_of_unlike_sites_e": {"Ag1": -0.54, "Ag2": -0.54, "Ag3": -1.3, "Ga1": -0.09, "Ga2": -0.17}, "mean_basin_volumes_Å3": {"La": 23.4, "Ag": 23.6, "Ga": 19.0, "Al": 13.4}}, "structure": {"cell": {"a": 4.411, "c": 10.875}, "sites": [["La", "2g", 0, 0.5, 0.249], ["Ag", "1a", 0, 0, 0], ["Ag", "1b", 0.5, 0.5, 0], ["Ag", "2g", 0, 0.5, 0.6302], ["Ga", "1c", 0.5, 0.5, 0.5], ["Ga", "2g", 0, 0.5, 0.8655], ["Al", "1d", 0, 0, 0.5]], "relaxed_in": "r²SCAN", "starting_structure": "a calculated one from the Alexandria database"}, "ground_state": {"method": "r²SCAN", "program": "our DFT code", "energy_above_hull_meV_per_atom": 60, "magnetic_order": "none"}, "run_times": {"this_property": ["Our DFT code, r²SCAN single point with Bader charges (10 atoms, 384 k-points): 49 s on 4 vCPUs (AMD EPYC)."]}}